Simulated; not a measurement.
{"formula": "K3VO(CO3)(O2)2", "space_group": "Cm", "property": "Pockels effect", "method": {"name": "r²SCAN perturbation theory for χ⁽²⁾, the Raman tensors, the Born charges and the vibrations at Γ, in a clamped cell at 0 K and at low optical frequency", "program": "The DFT code, with our own scripts for combining those by Veithen, Gonze and Ghosez's formula", "known_error": "In our tests on ten bulk crystals with gaps over 1.5 eV in r²SCAN, a main entry was typically 16% from the measured one and 0.6 to 1.3 times it, but three or four times off against films of AlN and GaN, and other entries were rougher."}, "notes": ["r is in Voigt's notation, with x along a, y along b and z normal to both. Symmetry gives the entries that aren't listed, and all change sign in the inverted crystal.", "Each largest value is over all polarisations of the light and directions of the field. The field's sense, which isn't given, is the one that makes r positive, and its parts' signs follow that.", "A field E changes the refractive index n by −n³rE/2.", "The electrons' and the ions' parts are given for the six largest entries only.", "The remaining notes are on the crystal's structure and ground state.", "In a chromate or an alkali metal's vanadate, the gap in r²SCAN can be too wide, as four were by 15 to 23% in our tests."], "values": {"largest_r_pm_per_V": 5.7, "largest_n3r_pm_per_V": 23.9, "largest_n3r_over_the_permittivity_along_the_field_pm_per_V": 2.92, "of_the_largest_r": {"light_polarised": "at θ = 47° from z and φ = 0° from x", "field": "at θ = 61° from z and φ = 0° from x", "electrons_part_pm_per_V": 2.82, "ions_part_pm_per_V": 2.88, "clamped_permittivity_along_the_field": 8.19, "vibrations_that_give_most": [{"frequency_cm-1": 100, "part_pm_per_V": 1.97, "kinetic_energy": "80% on K and 15% on O"}, {"frequency_cm-1": 78, "part_pm_per_V": 0.87, "kinetic_energy": "50% on K and 40% on O"}]}, "r_pm_per_V": {"r51": -2.67, "r11": -2.5, "r31": -2.17, "r13": -1.67, "r42": -1.63, "r23": -1.57, "r33": -1.52, "r53": -1.13, "r62": 0.99, "r21": 0.42}, "electrons_parts_pm_per_V": {"r51": -0.96, "r11": -1.54, "r31": -1.16, "r13": -0.97, "r42": -0.5, "r23": -0.49}, "ions_parts_pm_per_V": {"r51": -1.71, "r11": -0.96, "r31": -1.0, "r13": -0.71, "r42": -1.12, "r23": -1.08}, "refractive_indices_for_light_polarised": {"at θ = 47° from z and φ = 180° from x": 1.584, "along b": 1.594, "at θ = 43° from z and φ = 0° from x": 1.612}}, "structure": {"cell": {"a": 8.876, "b": 9.232, "c": 5.583, "beta": 122.79}, "sites": [["K", "2a", 0, 0, 0], ["K", "4b", 0.0341, 0.2831, 0.5446], ["V", "2a", 0.4019, 0, 0.9065], ["C", "2a", 0.7416, 0, 0.2595], ["O", "2a", 0.2971, 0, 0.5618], ["O", "2a", 0.6432, 0, 0.3637], ["O", "2a", 0.6518, 0, 0.9786], ["O", "2a", 0.9099, 0, 0.4076], ["O", "4b", 0.2888, 0.1395, -0.0028], ["O", "4b", 0.4258, 0.2073, 0.9705]], "relaxed_in": "r²SCAN", "starting_structure": "a measured one from the Crystallography Open Database"}, "ground_state": {"method": "r²SCAN", "program": "dft", "energy_above_hull_meV_per_atom": 56, "magnetic_order": "none"}, "notes_on_the_results": {"notes": ["The electrons' response keeps r²SCAN's own gap, which is about 2.7 eV on its k-mesh, though a mesh can miss the band edges. The cell is clamped, as above its acoustic resonances, so the part that a piezoelectric strain adds is left out.", "The product n³r is largest for about the same light and field as r.", "The ratio of n³r to the clamped permittivity along the field is largest for about the same light and field as r."]}, "run_times": {"this_property": ["r²SCAN DFPT Raman tensors and χ⁽²⁾ with their ground state (13 atoms, 4×4×4 k-mesh, further k-points of its own for the field's response): 37 s on 16 vCPUs (AMD EPYC).", "r²SCAN DFPT Γ-point phonons, permittivity and Born charges with their ground state (13 atoms, 75 k-points, further k-points of its own for the field's response): 41 s on 16 vCPUs (Intel Xeon).", "Together these used 21 vCPU-minutes."]}}